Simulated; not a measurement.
{"formula": "SmMn2Si2", "space_group": "I4/mmm", "property": "surface energy and work function", "of": {"face": "(1 0 3)", "termination": "Mn, with Si at 0.26 Å beneath it as cut"}, "method": {"name": "r²SCAN on a slab", "program": "our DFT code", "known_error": "In our r²SCAN tests on four faces of Fe and Ni, work functions were 0.25 to 1.0 eV too low, and Fe's mean surface energy matched measurement; other magnets' are untested."}, "notes": ["The slab was started in the crystal's magnetic order, and no other was tried at the face.", "The surface stress is rough: in our test on one face of a metal, it went from 0.8 to 1.9 N/m with the mesh and the thickness.", "The moments are sizes, for each element's outermost atoms, however deep those lie. Each is within a sphere whose radius is about 0.4 of its atom's shortest bond, so a change in that bond at the face changes the value by that alone.", "The slab is bare and stoichiometric. A learned potential (PET-OMat) chose its cut and starting positions, from which r²SCAN relaxed it. A reconstruction may have been missed, and no other thickness was tried.", "The remaining notes are on the crystal's structure and ground state.", "Sm is calculated as trivalent, with its 4f electrons held in the core, so their moment and levels are left out. Its PAW file is pslibrary's, regenerated with an added f projector that was set by agreement with VASP.", "r²SCAN can give a metal moments that are too large, or that the real one lacks, and can choose the wrong order.", "r²SCAN's large moments on Mn made several metals' volumes over 5% too large in our tests."], "structure": {"cell": {"a": 4.08, "c": 10.419}, "sites": [["Sm", "2a", 0, 0, 0], ["Mn", "4d", 0, 0.5, 0.25], ["Si", "4e", 0, 0, 0.3836]], "relaxed_in": "r²SCAN", "starting_structure": "a calculated one from the Materials Project", "slab": {"atoms": 20, "thickness_A": 10.6, "surface_cell": {"a": 4.08, "b": 8.29, "gamma": 104.2}}}, "values": {"surface_energy_J_per_m2": 1.28, "work_function_eV": 3.82, "tensile_surface_stress_averaged_over_directions_N_per_m": 0.7, "outer_atoms_move_out_from_slab_middle_A": {"Mn": -0.13}, "moment_within_spheres_of_topmost_atoms_μB": {"Mn": 3.83}, "their_moment_within_spheres_in_the_crystal_μB": {"Mn": 3.35}}, "ground_state": {"method": "r²SCAN", "program": "our DFT code", "energy_above_hull_meV_per_atom": 0, "magnetic_order_without_4f_moments": "antiferromagnetic"}, "notes_on_the_results": {"notes": ["The cut breaks 18.3 Sm–Mn (3.31 Å), 12.2 Sm–Si (3.13 Å), 6.1 Mn–Mn (2.88 Å), 6.1 Mn–Si (2.47 Å) and 3.1 Si–Si (2.43 Å) bonds per nm², for the two new faces together."]}, "run_times": {"this_property": ["The learned potential PET-OMat, first guess at the structure, which DFT may not use (5 atoms): 10 s on 4 vCPUs (AMD EPYC).", "The learned potential PET-OMat, screening and relaxations of candidate slabs, 3 runs (at most 96 atoms): from 24 s (1 face) to 1.9 min (12 faces) on 16 vCPUs, summing to 3.0 min.", "Our DFT code, r²SCAN relaxation in a fixed cell, 5 runs (spin-polarised, cell with vacuum): from 24 s (10 atoms, 81 k-points, 4 steps) to 2.1 min (30 atoms, 36 k-points, 5 steps) on 16 vCPUs (AMD EPYC), summing to 5.1 min.", "Our DFT code, r²SCAN single point, 10 runs (spin-polarised): from 31 s (20 atoms, 100 k-points, cell with vacuum) to 4.8 min (30 atoms, 70 k-points, cell with vacuum) on 16 vCPUs (AMD EPYC), summing to 13 min.", "Together these used 5.7 vCPU-hours.", "These runs were for 5 cuts of its faces together."]}}